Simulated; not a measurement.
{"formula": "Fe3Rh2Ir4", "space_group": "C2/m", "property": "altermagnetism and spin splitting", "method": {"name": "r²SCAN", "program": "dft", "known_error": "Its classing of a given order agreed with a second analysis for all 137 antiferromagnets in our tests, so it is as sure as the calculated order and structure."}, "notes": ["The values leave out spin–orbit coupling.", "The remaining notes are on the crystal's structure and ground state.", "r²SCAN puts the magnetic metals Cr, Fe and Co too low in energy beside many of their compounds, so one that has been made can seem unstable, most of all where that element is among its competing phases.", "r²SCAN can give a metal moments that are too large, or that the real one lacks, and can choose the wrong order."], "structure": {"cell": {"a": 8.472, "b": 3.795, "c": 8.002, "beta": 109.17}, "sites": [["Fe", "2a", 0, 0, 0], ["Fe", "4i", 0.3368, 0, 0.4404], ["Rh", "4i", 0.3314, 0, 0.7749], ["Ir", "4i", 0.0055, 0, 0.3378], ["Ir", "4i", 0.3353, 0, 0.112]], "relaxed_in": "r²SCAN", "starting_structure": "a calculated one from the Alexandria database"}, "values": {"is_altermagnet": false, "largest_spin_moment_within_a_sphere_μB": 3.18}, "ground_state": {"method": "r²SCAN", "program": "dft", "energy_above_hull_meV_per_atom": 70, "magnetic_order": "antiferromagnetic"}, "notes_on_the_results": {"notes": ["In the calculated order, spins are parallel out to 2.61 Å, and opposed in all of the Fe2–Fe2 pairs at 2.76 Å and in all of the Fe1–Fe2 pairs at 3.74 Å. An element's sites are numbered as they come in the structure. The real crystal's pattern can be another.", "It isn't an altermagnet, since a translation takes one spin's atoms to the other's, which makes the two spins' bands the same at every k-point. None of the orders that were searched is one."]}}